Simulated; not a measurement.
{"formula": "VRu2Zn", "space_group": "Fm-3m", "property": "Bader charges", "method": {"name": "r²SCAN, with Bader's analysis of the density", "program": "our DFT code", "known_error": "In our tests on over 100 crystals, our DFT code's and VASP's mean charges of an element differed by 0.01 e in the median, and by about 0.3 e at most, in perchlorates, where our DFT code's match a calculation with all the electrons."}, "notes": ["A Bader charge is not an oxidation state: in a salt it's usually smaller, and in an alloy it also counts how the atoms share the space.", "Our own script averages the atoms' charges, and gives any maximum of the density on a bond between two like atoms of a non-metal or metalloid to those atoms.", "Electrons between the atoms, as in an electride, count as an atom's unless the density has a maximum there."], "values": {"mean_charges_e": {"V": 1.19, "Ru": -0.71, "Zn": 0.24}, "mean_basin_volumes_Å3": {"V": 9.2, "Ru": 16.6, "Zn": 10.6}}, "structure": {"cell": {"a": 5.962}, "sites": [["V", "4a", 0, 0, 0], ["Ru", "8c", 0.25, 0.25, 0.25], ["Zn", "4b", 0.5, 0.5, 0.5]], "relaxed_in": "r²SCAN", "starting_structure": "a calculated one from the Alexandria database"}, "ground_state": {"method": "r²SCAN", "program": "our DFT code", "energy_above_hull_meV_per_atom": 20, "magnetic_order": "none"}, "run_times": {"this_property": ["Our DFT code, r²SCAN single point with Bader charges (4 atoms, 16×16×16 k-mesh): 13 s on 4 vCPUs (Intel Xeon)."]}}